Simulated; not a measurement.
{"formula": "Sr6Ca5", "space_group": "Immm", "property": "magnetic ground state among collinear orders", "method": {"name": "r²SCAN", "program": "dft", "known_error": "On metals with no moment on V to Ni or in an f shell in our tests, it told rightly whether a magnet has a net moment or is an antiferromagnet in 4 of 7, gave moments to 7 of 18 that have no magnetic order, and made weak magnets' moments several times too large. Its competing phases and elements may have used any of our builds. Put on one zero, their energies agreed within 0.13 meV per atom in nine of ten, but about one magnetic run in fifty ended in another state."}, "notes": ["The moments are spins alone, and a site's is that within a sphere whose radius is about 0.4 of its atom's shortest bond.", "A label such as Sr1 counts that element's sites, in the structure's order."], "caution": "Some of these results are doubtful; see the notes after them.", "values": {"magnetic_order": "antiferromagnetic", "kind_of_order_is_decided_in_this_method": true, "net_moment_μB_per_formula_unit": 0.0}, "structure": {"cell": {"a": 6.565, "b": 10.871, "c": 15.797}, "sites": [["Sr", "4g", 0, 0.3102, 0], ["Sr", "8l", 0, 0.1948, 0.3495], ["Ca", "2b", 0, 0.5, 0.5], ["Ca", "4i", 0, 0, 0.1315], ["Ca", "4j", 0.5, 0, 0.2735]], "relaxed_in": "r²SCAN", "starting_structure": "a calculated one from the Alexandria database"}, "ground_state": {"method": "r²SCAN", "program": "dft", "energy_above_hull_meV_per_atom": 88}, "notes_on_the_results": {"notes": ["By their coarse meshes of k-points, the list's energies can be several meV off.", "The crystal's relaxation began in space group C2/m with 11 atoms in the primitive cell, and ended within 0.03 Å of the higher symmetry of space group Immm.", "Spins are parallel out to 4.32 Å, and opposed in all of the Ca3–Ca3 pairs at 6.39 Å and in none of the Ca1–Ca1 pairs at 6.57 Å. The spins form alternating (010) layers, 5.4 Å apart. Only some starts reach its moments, and DFT often gives such a metal moments that the real one lacks, so this one's may not be real.", "This is the lowest state found from seven collinear starts. The list's distances and energies, per magnetic atom, are from rougher runs with fewer k-points, on the structure to which parallel spins first relaxed. With the two compared states relaxed and with the full k-points, this state lies 29 meV per magnetic atom below the state without moments. The atoms that count as magnetic here are 3/5 of the Ca."]}}